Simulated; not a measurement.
{"formula": "GaAlO3", "space_group": "Pna2_1", "property": "surface energy and band edges", "of": {"face": "(0 1 0)", "termination": "2 O, with Ga at 0.35 Å beneath it as cut"}, "method": {"name": "r²SCAN on a slab, with HSE06 for the band edges that are marked so", "program": "dft", "known_error": "In our tests on ten faces, ionisation energies were on average 0.4 eV off in HSE06 and 0.8 in r²SCAN, and up to 1.1 and 1.7 too low (MgO), and seven faces' affinities 0.3 and 0.4 eV off on average, and up to 0.9 and 1.2; the surface energy is untested."}, "notes": ["The band edges are the crystal's own, and leave out the face's states in the gap.", "The cut isn't flat, but goes round some atoms.", "The cut breaks 13.3 Ga–O (2.04 to 2.21 Å) and 8.9 Al–O (1.81 to 1.98 Å) bonds per nm², for the two new faces together.", "The slab is bare and stoichiometric. A learned potential (PET-OMat) chose its cut and starting positions, from which r²SCAN relaxed it, with its middle held. A reconstruction may have been missed.", "The remaining notes are on the crystal's structure and ground state.", "The gap in r²SCAN is typically 20 to 30% too narrow, by our tests."], "structure": {"cell": {"a": 4.931, "b": 8.504, "c": 9.164}, "sites": [["Ga", "4a", 0.1726, 0.032, 0], ["Ga", "4a", 0.19, 0.3516, 0.2147], ["Al", "4a", 0.171, 0.3457, 0.7979], ["Al", "4a", 0.1863, 0.6634, 0.9933], ["O", "4a", 0.0064, 0.173, 0.8577], ["O", "4a", 0.009, 0.4894, 0.3686], ["O", "4a", 0.0236, 0.824, 0.8801], ["O", "4a", 0.1439, 0.3354, 0.604], ["O", "4a", 0.1572, 0.6706, 0.629], ["O", "4a", 0.1568, 0.0072, 0.5977]], "relaxed_in": "r²SCAN", "starting_structure": "a calculated one from the Materials Project", "slab": {"atoms": 120, "thickness_A": 25.5, "surface_cell": {"a": 4.93, "b": 9.16, "gamma": 90.0}}}, "values": {"surface_energy_J_per_m2": 1.58, "ionisation_energy_eV": 8.3, "electron_affinity_eV": 3.94, "ionisation_energy_hse06_eV": 9.11, "electron_affinity_hse06_eV": 3.66, "gap_at_face_eV": 3.19, "filled_surface_states_above_valence_top_eV": 0.88, "empty_surface_states_below_conduction_bottom_eV": 0.28, "tensile_surface_stress_averaged_over_directions_N_per_m": 1.8, "outer_atoms_move_out_from_slab_middle_A": {"O": {"least": 0.05, "greatest": 0.25}}}, "ground_state": {"method": "r²SCAN", "program": "dft", "energy_above_hull_meV_per_atom": 27, "magnetic_order": "none"}, "run_times": {"this_property": ["The learned potential PET-OMat, first guess at the structure, which DFT may not use (40 atoms): 15 s on 4 vCPUs (AMD EPYC).", "The learned potential PET-OMat, screening and relaxations of candidate slabs, 5 runs: from 78 s (at most 128 atoms, 1 face) to 10 min (at most 128 atoms, 9 faces) on 16 vCPUs, summing to 25 min.", "r²SCAN single point, 15 runs: from 18 s (80 atoms, 6 k-points, cell with vacuum) to 3.4 min (120 atoms, 77 k-points, cell with vacuum) on 16 vCPUs (AMD EPYC), summing to 21 min.", "r²SCAN single point, 4 runs (40 atoms): from 28 s to 32 s (both of those: 45 k-points) on 4 vCPUs (AMD EPYC), summing to 2.0 min.", "r²SCAN relaxation in a fixed cell, 7 runs (cell with vacuum): from 32 s (80 atoms, 8 k-points, 5 steps) to 3.4 min (120 atoms, 40 k-points, 5 steps) on 16 vCPUs, summing to 10 min.", "r²SCAN single point with band energies, 2 runs (cell with vacuum): 96 s (120 atoms, 15 k-points, bands at 18 k-points) and 5.3 min (200 atoms, 9 k-points, bands at 17 k-points) on 16 vCPUs (AMD EPYC).", "r²SCAN single point with band energies, 2 runs (40 atoms, bands at 1 k-point): 21 s (16 k-points) and 29 s (45 k-points) on 4 vCPUs (AMD EPYC).", "HSE06 single point, 4 runs: from 33 s (40 atoms, 16 k-points) to 4.3 min (80 atoms, 15 k-points, cell with vacuum) on 16 vCPUs (AMD EPYC), summing to 8.9 min.", "Together these used 19 vCPU-hours.", "These runs were for 4 cuts of its faces together."]}}